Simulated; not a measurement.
{"formula": "C18H6F6N2O4", "space_group": "P2_1/c", "property": "self-trapping of a carrier as a small polaron", "of": {"carrier": "hole"}, "method": {"name": "r²SCAN+rVV10 supercell at one k-point, searched from several distortions in PBEsol, with the carrier's self-interaction avoided by taking its energy from an orbital of the distorted, neutral cell and its forces from a run with a twentieth of it, and corrected for the cell's size", "program": "VASP 6.6.1, with our DFT code for the permittivities, and pydefect 0.10.1 for the correction", "known_error": "In 34 cases in oxides and halides, of which only three were free holes, it agreed with measurement on whether a carrier traps itself."}, "notes": ["The remaining notes are on the crystal's structure and ground state.", "In a crystal of molecules, the gap in r²SCAN+rVV10 was typically 35 to 45% narrower than by G₀W₀ in our tests."], "values": {"trapping_energy_eV": null}, "structure": {"cell": {"a": 10.365, "b": 4.792, "c": 17.428, "beta": 121.24}, "sites": [["C", "4e", 0.0127, 0.2657, 0.424], ["C", "4e", 0.0526, 0.0513, 0.4866], ["C", "4e", 0.069, 0.5803, 0.3338], ["C", "4e", 0.1128, 0.1434, 0.8987], ["C", "4e", 0.1974, 0.5666, 0.0228], ["C", "4e", 0.256, 0.2344, 0.4349], ["C", "4e", 0.2976, 0.0211, 0.498], ["C", "4e", 0.3082, -0.0113, 0.8496], ["C", "4e", 0.3981, 0.5942, 0.3067], ["H", "4e", 0.0963, 0.6328, 0.6074], ["H", "4e", 0.2331, 0.7328, 0.0715], ["H", "4e", 0.4079, 0.5756, 0.0268], ["O", "4e", 0.0476, 0.2072, 0.2032], ["O", "4e", 0.1799, 0.6586, 0.3147], ["N", "4e", 0.3535, 0.1842, 0.9071], ["F", "4e", 0.3348, 0.0179, 0.7242], ["F", "4e", 0.4004, 0.629, 0.7978], ["F", "4e", 0.4601, 0.4977, 0.6452]], "relaxed_in": "r²SCAN+rVV10", "starting_structure": "a measured one from the Crystallography Open Database"}, "ground_state": {"method": "r²SCAN+rVV10", "program": "our DFT code", "energy_above_hull_meV_per_atom": 259, "magnetic_order": "none"}, "notes_on_the_results": {"notes": ["The supercell has 144 atoms, and its images lie 9.6 Å apart. In that cell, at one mean-value k-point, away from Γ, VASP relaxed seven starting distortions with PBEsol, in which none gave a state that counts as trapped, and then the likeliest of them with r²SCAN+rVV10. In r²SCAN+rVV10, at that k-point, the undistorted cell's highest filled orbital is 77% on C, 17% on O and 5% on N, counting only what lies within spheres about the atoms. The hole's level is the energy of the highest filled orbital of the distorted, neutral cell.", "Self-trapping energy: not settled, since the hole keeps mostly to one part of the cell, but no two atoms hold a fifth of its orbital, which is the least that counts as localised here.", "In the lowest structure in r²SCAN+rVV10 where the hole hasn't spread right through the cell, it gains 0.06 eV over a free one at the valence-band top. That is only for information, and lacks the correction for the cell's size, which would probably raise it.", "The remaining notes are on the crystal's structure and ground state.", "Its volume ends 8% smaller than in the measured structure from which it began. The calculation leaves out thermal and zero-point expansion."]}, "run_times": {"this_property": ["Our DFT code, r²SCAN single point, 2 runs (72 atoms): 10 s (16 k-points) and 55 s (48 k-points) on 16 vCPUs.", "Our DFT code, r²SCAN single point with band energies, 3 runs (72 atoms, 16 k-points): from 11 s (bands at 15 k-points) to 24 s (bands at 42 k-points) on 16 vCPUs (AMD EPYC), summing to 49 s.", "Our DFT code, r²SCAN DFPT Γ-point phonons, permittivity and Born charges with their ground state (72 atoms, 24 k-points, further k-points of its own for the field's response): 10 min on 16 vCPUs (Intel Xeon).", "pydefect, finite-size charge corrections, 2 runs: 3 s each on 4 vCPUs (Intel Xeon)."]}}